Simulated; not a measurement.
{"formula": "CaPd4ZnAl2", "space_group": "R-3m", "property": "Bader charges", "method": {"name": "r²SCAN, with Bader's analysis of the density", "program": "our DFT code", "known_error": "In our tests on over 100 crystals, our DFT code's and VASP's mean charges of an element differed by 0.01 e in the median, and by about 0.3 e at most, in perchlorates, where our DFT code's match a calculation with all the electrons."}, "notes": ["Sites are numbered by element in the order of the structure's list, and are given only where an element's atoms differ by 0.05 e or more.", "A Bader charge is not an oxidation state: in a salt it's usually smaller, and in an alloy it also counts how the atoms share the space.", "Our own script averages the atoms' charges, and gives any maximum of the density on a bond between two like atoms of a non-metal or metalloid to those atoms.", "Electrons between the atoms, as in an electride, count as an atom's unless the density has a maximum there."], "values": {"mean_charges_e": {"Ca": 1.42, "Pd": -1.29, "Zn": 0.48, "Al": 1.64}, "charges_of_unlike_sites_e": {"Pd1": -1.06, "Pd2": -1.53}, "mean_basin_volumes_Å3": {"Ca": 13.7, "Pd": 23.2, "Zn": 10.7, "Al": 8.7}}, "structure": {"cell": {"a": 4.294, "c": 25.281}, "sites": [["Ca", "3a", 0, 0, 0], ["Pd", "6c", 0, 0, 0.1306], ["Pd", "6c", 0, 0, 0.4026], ["Zn", "3b", 0, 0, 0.5], ["Al", "6c", 0, 0, 0.2371]], "relaxed_in": "r²SCAN", "starting_structure": "a calculated one from the Alexandria database"}, "ground_state": {"method": "r²SCAN", "program": "our DFT code", "energy_above_hull_meV_per_atom": 72, "magnetic_order": "none"}, "run_times": {"this_property": ["Our DFT code, r²SCAN single point with Bader charges (8 atoms, 722 k-points): 27 s on 4 vCPUs (Intel Xeon)."]}}